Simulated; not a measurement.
{"formula": "Bi2O3", "space_group": "P31c", "property": "surface energy and band edges", "of": {"face": "(1 0 -1 0)", "termination": "O, with O at 0.65 Å beneath it as cut"}, "method": {"name": "r²SCAN on a slab, with HSE06 for the band edges that are marked so", "program": "dft", "known_error": "In our tests on ten faces, ionisation energies were on average 0.4 eV off in HSE06 and 0.8 in r²SCAN, and up to 1.1 and 1.7 too low (MgO), and seven faces' affinities 0.3 and 0.4 eV off on average, and up to 0.9 and 1.2; the surface energy is untested."}, "notes": ["The cut isn't flat, but goes round some atoms.", "The slab is bare and stoichiometric. A learned potential (PET-OMat) chose its cut and starting positions, from which r²SCAN relaxed it, with its middle held. A reconstruction may have been missed.", "The remaining notes are on the crystal's structure and ground state.", "With spin–orbit coupling a gap in r²SCAN is usually too narrow, so it needn't be nearer the real one than the gap without."], "structure": {"cell": {"a": 7.803, "c": 6.087}, "sites": [["Bi", "2b", "1/3", "2/3", 0], ["Bi", "6c", 0.1435, 0.3413, 0.4979], ["O", "6c", 0.0807, 0.4922, 0.8005], ["O", "6c", 0.116, 0.867, 0.1173]], "relaxed_in": "r²SCAN", "starting_structure": "a calculated one from the Materials Project", "slab": {"atoms": 60, "thickness_A": 20.3, "surface_cell": {"a": 6.09, "b": 7.8, "gamma": 90.0}}}, "values": {"surface_energy_J_per_m2": 0.41, "ionisation_energy_eV": 5.62, "electron_affinity_eV": 3.51, "ionisation_energy_hse06_eV": 6.02, "electron_affinity_hse06_eV": 3.39, "gap_at_face_eV": 2.11, "tensile_surface_stress_averaged_over_directions_N_per_m": 0.1, "outer_atoms_move_out_from_slab_middle_A": {"O": -0.59}}, "ground_state": {"method": "r²SCAN", "program": "dft", "energy_above_hull_meV_per_atom": 35, "magnetic_order": "none"}, "notes_on_the_results": {"notes": ["Relaxing forms new Bi–O bonds of 2.21 Å in place of severed ones.", "The cut breaks 8.4 Bi–O (2.37 to 2.40 Å) bonds per nm², besides 4.2 Bi–O (2.91 Å) contacts, for the two new faces together.", "The values leave out spin–orbit coupling, which takes the crystal's gap from 2.11 to 1.99 eV, and can move both band edges.", "Another cut of this face gives 0.48 J/m².", "The remaining notes are on the crystal's structure and ground state.", "The crystal lies 35 meV per atom above another structure of this formula, a measured one (COD 1526458) in space group P2_1/c.", "Without spin–orbit coupling, a wide gap in r²SCAN of an oxide of Bi is typically within about 10% of the measured edge of absorption."]}, "run_times": {"this_property": ["The learned potential PET-OMat, first guess at the structure, which DFT may not use (20 atoms): 9 s on 4 vCPUs (Intel Xeon).", "The learned potential PET-OMat, screening and relaxations of candidate slabs, 5 runs (at most 128 atoms): from 1.9 min to 6.3 min (both of those: 1 face) on 16 vCPUs (AMD EPYC), summing to 21 min.", "r²SCAN relaxation in a fixed cell, 4 runs (9 k-points, cell with vacuum): from 22 s (40 atoms, 6 steps) to 56 s (60 atoms, 9 steps) on 16 vCPUs (AMD EPYC), summing to 2.8 min.", "r²SCAN single point, 18 runs: from 21 s (40 atoms, 12 k-points, cell with vacuum) to 9.1 min (120 atoms, 36 k-points, cell with vacuum) on 16 vCPUs (AMD EPYC), summing to 37 min.", "r²SCAN single point, 7 runs: from 14 s (20 atoms, 36 k-points) to 27 s (20 atoms, 48 k-points) on 4 vCPUs (AMD EPYC), summing to 2.6 min.", "r²SCAN single point with band energies, 2 runs (60 atoms, 12 k-points, bands at 20 k-points, cell with vacuum): 72 to 79 s each on 16 vCPUs (AMD EPYC).", "r²SCAN single point with band energies (20 atoms, 36 k-points, bands at 1 k-point): 13 s on 4 vCPUs (AMD EPYC).", "HSE06 single point with band energies (20 atoms, 36 k-points, bands at 1 k-point): 52 s on 16 vCPUs (AMD EPYC).", "HSE06 single point, 2 runs (40 atoms, 4 k-points, cell with vacuum): 42 to 49 s each on 16 vCPUs (AMD EPYC).", "Together these used 18 vCPU-hours.", "These runs were for 7 cuts of its faces together."]}}